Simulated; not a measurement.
{"formula": "CaIn2Bi", "space_group": "I-4m2", "property": "orbital make-up of the electronic states", "method": {"name": "r²SCAN+rVV10, with Löwdin's projections of the states", "program": "our DFT code", "known_error": "In our tests on 61 crystals, our DFT code and VASP agreed within 0.05 eV on a centre and 1 point on a share nine times in ten, but another choice of orbitals often changes a share by 10 to 60% of itself, and typically moves a centre by 0.1 eV, or by 0.3 for an early metal's d and 0.7 for a metal's p."}, "notes": ["Our DFT code projects the states on free atoms' orbitals, made orthogonal by Löwdin's method, and our own script averages over energy, so counts and shares are approximate.", "A shell's centre is the mean energy of the middle 80% of its filled states, over all its element's atoms, and its marks are the means around their 10% and 90% points. Its count includes its share of the bonds, so a formally empty shell has one too.", "Energies are from the Fermi level, and states are counted down to −17 eV. A shell may have gaps between its marks, so its centre is a mean and needn't be a level. Weight in a distant band can pull a mark far out, and the centre too.", "Densities of states are of both spins, and are converged to about 5%, except beside narrow peaks and in dips. Those at the Fermi level are averaged over about 0.1 eV, so beside a steep edge they take in its tail.", "The rest of the states lies in shells that aren't named, such as most elements' outer s, or in no orbital, as between the atoms. Most metals' empty p shells aren't projected on, so their neighbours' counts and shares take in part of that weight.", "The empty d shell of Ca is projected on for the shares, and not for the counts.", "The d shell of Ca is wide enough to take in part of the neighbours' states, so its weight at the Fermi level can be too high.", "These states are calculated without spin–orbit coupling, which would split Bi 6p and In 5p."], "caution": "The crystal's structure or ground state is in some doubt; see the notes after the results.", "structure": {"cell": {"a": 4.725, "c": 9.856}, "sites": [["Ca", "2a", 0, 0, 0], ["In", "2b", 0, 0, 0.5], ["In", "2c", 0, 0.5, 0.25], ["Bi", "2d", 0, 0.5, 0.75]], "relaxed_in": "r²SCAN+rVV10", "starting_structure": "a calculated one from the Alexandria database"}, "values": {"filled_shells": {"In 5s": {"electrons_per_atom": 1.5, "centre_eV": -4.78, "lower_mark_eV": -7.0, "upper_mark_eV": -1.0}, "In 5p": {"electrons_per_atom": 2.0, "centre_eV": -2.78, "lower_mark_eV": null, "upper_mark_eV": -0.5}, "Bi 6s": {"electrons_per_atom": 1.8, "centre_eV": -10.72, "lower_mark_eV": -11.6, "upper_mark_eV": -4.8}, "Bi 6p": {"electrons_per_atom": 3.5, "centre_eV": -2.6, "lower_mark_eV": -6.1, "upper_mark_eV": -0.5}}, "states_at_the_fermi_level_per_eV_per_atom": 0.38, "mean_states_per_eV_per_atom_in_ranges_from_the_fermi_level": {"−1.5 to 0 eV": 0.5, "−0.3 to 0 eV": 0.48, "0 to 0.3 eV": 0.31, "0 to 1.5 eV": 0.43}, "shares_at_the_fermi_level_percent": {"Bi 6p": 31, "In 5p": 29, "Ca 3d": 22, "In 5s": 13, "Bi 6s": 1, "the rest": 4}, "states_at_the_fermi_level_per_eV_per_atom_of_its_element": {"Ca 3d": 0.34, "In 5s": 0.098, "In 5p": 0.22, "Bi 6s": 0.019, "Bi 6p": 0.47}}, "ground_state": {"method": "r²SCAN+rVV10", "program": "our DFT code", "energy_above_hull_meV_per_atom": 82, "magnetic_order": "none"}, "notes_on_the_results": {"notes": ["Part of In 5p lies far down, among the s bands, which pull its lower mark down to −8.6 eV, so that isn't given as a value.", "Within 1.5 eV of the Fermi level the density of states, per eV and atom and averaged over about 0.1 eV, is highest (0.61) at +1.05 eV. Within 1.5 eV of the Fermi level it is lowest (0.30) at +0.20 eV.", "The remaining notes are on the crystal's structure and ground state.", "Another structure of this formula, one from Alexandria in space group P4/mmm, lies 41 meV per atom below the crystal."]}, "run_times": {"this_property": ["Our DFT code, r²SCAN+rVV10 single point with density of states, 2 runs (4 atoms, 8×8×8 k-mesh, 16×16×16 k-mesh for the density of states): 18 to 19 s each on 16 vCPUs (Intel Xeon).", "Of these, the runs added for the analysis of the shells (methods run: r²SCAN+rVV10) used 4.8 vCPU-minutes.", "Of these, the runs added for the analysis of the Fermi level (methods run: r²SCAN+rVV10) used 5.1 vCPU-minutes.", "A calculation may also rest on runs that weren't added for it."]}}